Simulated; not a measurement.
{"formula": "LaY2Mg", "space_group": "P4/mmm", "property": "altermagnetism and spin splitting", "method": {"name": "r²SCAN", "program": "dft", "known_error": "Its classing of a given order agreed with a second analysis for all 137 antiferromagnets in our tests, so it is as sure as the calculated order and structure."}, "notes": ["The remaining notes are on the crystal's structure and ground state.", "r²SCAN can give a metal moments that are too large, or that the real one lacks, and can choose the wrong order."], "values": {"is_altermagnet": false, "largest_spin_moment_within_a_sphere_μB": 0.34}, "structure": {"cell": {"a": 3.818, "c": 8.774}, "sites": [["La", "1a", 0, 0, 0], ["Y", "2h", 0.5, 0.5, 0.2818], ["Mg", "1b", 0, 0, 0.5]], "relaxed_in": "r²SCAN", "starting_structure": "a calculated one from the Alexandria database"}, "ground_state": {"method": "r²SCAN", "program": "dft", "energy_above_hull_meV_per_atom": 19, "magnetic_order": "antiferromagnetic"}, "notes_on_the_results": {"notes": ["In the calculated order, spins are parallel out to 3.82 Å, and opposed in all of the Y–Y pairs at 4.94 Å and in none at 5.40 Å. The real crystal's pattern can be another.", "It isn't an altermagnet, since a translation takes one spin's atoms to the other's, which makes the two spins' bands the same at every k-point. None of the orders that were searched is one."]}}